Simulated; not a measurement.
{"material": "amorphous Si₉₄Al₆ oxynitride with 85% N", "family": "silicate glasses and oxynitrides", "design": {"base": "Si", "second": "Al", "second_percent": 6, "third": null, "third_percent": 0, "fourth": null, "fourth_percent": 0, "nitrogen": 85}, "nominal_atomic_percent": {"Al": 2.52, "N": 49.32, "O": 8.7, "Si": 39.46}, "method": "One cell of this glass, which learned potentials quenched from the melt and DFT then relaxed. One cell's values scatter about the glass's. Springs kept the hot anions from pairing. So fast a quench leaves more disorder than a real glass has, and the composition may really crystallise or unmix. VASP then calculated the cells in r²SCAN+rVV10 at one k-point, without spin. A cell counts as relaxed if no force is over 0.15 eV/Å. A learned potential proposes how the ions follow a strain or a field, and directions in which it slides are pinned. That can leave one cell's modulus a fifth too high. The moduli are Voigt's averages, an upper bound. Neighbours are counted within 1.32 times the cation's usual distance to its three nearest anions, and their means are over the cations. The mean bond length averages each kind of bond's median. The formation energy is from the elements' crystals and molecules, whose runs had their own cutoff and k-meshes, with no correction. The electrons' responses are plain r²SCAN's. The spectrum is of independent electrons on a finer mesh, with the empty bands raised by HSE06's shift. Tauc's line is fitted where α is 30,000 to 200,000 per cm, and no gap is given where it ends well below the cells' lowest transitions. The index is at 633 nm, from ε∞ in a finite field, with that spectrum's dispersion.", "check_against_measurements": {"summary": "Against measurements on dense films and bulk glasses of oxides and oxynitrides, this method's mean error, and its root-mean-square error in a change, were: density 1% low and 5% (45 cases); Young's modulus 18% low and 21% (29 cases); index 1% high and 3% (34 cases); dielectric constant κ 3% low and 37% (76 cases); Tauc gap 13% low and 23% (31 cases, and 1 with no value). Over amorphous materials of all sorts, they were 1% high and 2% for 50 bond lengths, and 1% high and 13% for 53 coordination numbers. No formation energy or thermal conductivity was compared.", "properties": {"density": {"bar": "met", "least_change_taken_as_resolved": "12%"}, "Young's modulus": {"bar": "missed, with an error in a change of 21% (23% among films), against a bar of 11% and 64% for predicting no change", "least_change_taken_as_resolved": "26%"}, "refractive index": {"bar": "missed, with an error in a change of 4.1% among films, against a bar of 3.5% and 19% for predicting no change", "least_change_taken_as_resolved": "7%"}, "dielectric constant κ": {"bar": "missed, with an error in a change of 37% (45% among films), against a bar of 15% and 90% for predicting no change", "least_change_taken_as_resolved": "57%"}, "Tauc gap": {"bar": "missed, with an error in a change of 23%, against a bar of 9% and 39% for predicting no change", "least_change_taken_as_resolved": "26%"}, "mean bond length": {"bar": "missed, with an error in a change of 2.7% among films, against a bar of 2% and 22% for predicting no change", "least_change_taken_as_resolved": "4%"}, "mean coordination number": {"bar": "missed, with an error in a change of 13% (15% among films), against a bar of 10% and 69% for predicting no change", "least_change_taken_as_resolved": "17%"}}}, "atoms_in_the_cell": {"Al": 3, "N": 49, "O": 9, "Si": 39}, "density_g_per_cm3": 2.958, "youngs_modulus_gpa": 226.604, "mean_coordination": 4.024, "mean_bond_length_angstrom": 1.737, "formation_energy_ev_per_atom": -1.348, "bulk_modulus_gpa": 143.796, "shear_modulus_gpa": 91.568, "failures": [], "structure_from_the_learned_potential": {"cubic_cell_side_angstrom": 10.415, "positions_angstrom": {"Al": [[2.736, 7.505, 8.634], [7.652, 9.786, 4.099], [6.362, 6.091, 8.418]], "N": [[1.984, 4.46, 4.199], [3.497, 2.024, 4.632], [5.045, 5.307, 7.408], [0.845, 2.469, 6.092], [4.631, 5.55, 4.553], [6.394, 2.25, 8.617], [6.485, 8.501, 0.185], [3.054, 6.427, 2.749], [7.214, 5.887, 5.497], [4.908, 0.849, 6.759], [1.497, 0.228, 2.993], [3.045, 8.831, 7.292], [2.437, 1.212, 0.377], [2.255, 5.524, 8.275], [8.239, 7.624, 1.704], [4.08, 3.996, 2.381], [8.777, 8.222, 6.421], [1.565, 7.559, 10.181], [10.173, 5.716, 9.396], [3.899, 3.27, 9.253], [10.228, 1.984, 1.097], [3.569, 9.303, 4.572], [7.588, 10.361, 7.758], [7.85, 0.94, 5.074], [6.562, 9.848, 2.567], [8.744, 2.454, 7.074], [2.422, 1.064, 7.996], [1.625, 5.196, 1.061], [10.162, 0.02, 6.714], [1.045, 8.792, 5.12], [9.029, 8.297, 9.323], [6.143, 2.262, 3.348], [6.69, 7.699, 7.639], [7.652, 4.767, 7.972], [9.325, 9.184, 3.613], [8.876, 3.382, 10.0], [3.38, 3.481, 6.556], [5.955, 6.36, 2.031], [0.677, 7.818, 2.434], [10.158, 5.099, 6.195], [4.896, 10.1, 8.882], [8.676, 3.632, 4.682], [7.52, 6.023, 10.112], [6.159, 3.251, 5.9], [5.349, 1.452, 0.599], [4.046, 0.914, 2.56], [2.356, 6.684, 5.785], [0.646, 7.605, 7.59], [1.24, 3.303, 9.406]], "O": [[10.38, 1.234, 8.797], [7.798, 1.598, 1.517], [4.023, 9.331, 0.76], [6.711, 8.457, 4.781], [4.346, 7.364, 9.398], [9.287, 6.33, 3.838], [5.997, 4.106, 0.287], [8.04, 4.276, 1.872], [1.815, 2.762, 2.479]], "Si": [[1.758, 6.913, 1.465], [9.8, 3.378, 6.029], [4.965, 8.757, 9.939], [0.111, 7.42, 9.232], [0.606, 9.265, 3.533], [9.433, 7.642, 2.876], [6.884, 5.212, 1.112], [3.104, 0.237, 3.799], [1.298, 1.439, 1.734], [7.274, 3.215, 7.529], [2.91, 5.876, 4.457], [3.669, 4.46, 7.919], [7.957, 7.668, 0.051], [3.692, 10.335, 7.639], [1.288, 4.975, 9.762], [4.446, 2.49, 3.137], [6.354, 1.055, 2.019], [7.292, 2.5, 4.631], [8.037, 8.706, 7.921], [5.7, 5.08, 5.804], [2.242, 3.148, 5.301], [2.334, 4.295, 2.427], [8.698, 2.877, 1.22], [2.548, 2.187, 9.364], [8.666, 4.919, 9.302], [10.361, 8.769, 6.377], [2.644, 8.469, 5.668], [4.562, 2.319, 6.048], [6.617, 8.278, 1.907], [1.094, 6.088, 6.838], [5.43, 2.791, 9.944], [7.247, 7.548, 5.973], [10.272, 2.429, 9.849], [8.598, 0.774, 6.615], [6.061, 0.634, 8.061], [8.777, 5.343, 4.992], [4.641, 5.636, 2.81], [3.916, 0.54, 0.924], [0.825, 1.173, 7.368]]}}, "structure_relaxed_by_dft": {"cubic_cell_side_angstrom": 10.405, "positions_angstrom": {"Al": [[2.727, 7.492, 8.629], [7.648, 9.785, 4.083], [6.354, 6.093, 8.405]], "N": [[1.974, 4.456, 4.179], [3.484, 2.021, 4.616], [5.037, 5.31, 7.402], [0.845, 2.455, 6.078], [4.625, 5.529, 4.542], [6.386, 2.253, 8.602], [6.471, 8.486, 0.193], [3.064, 6.456, 2.754], [7.204, 5.877, 5.491], [4.904, 0.853, 6.752], [1.511, 0.223, 2.998], [3.048, 8.813, 7.302], [2.43, 1.194, 0.369], [2.246, 5.512, 8.265], [8.23, 7.628, 1.706], [4.068, 3.997, 2.359], [8.774, 8.208, 6.417], [1.569, 7.55, 10.179], [10.159, 5.718, 9.399], [3.887, 3.271, 9.239], [10.211, 1.975, 1.104], [3.594, 9.323, 4.608], [7.582, 10.355, 7.746], [7.834, 0.942, 5.069], [6.553, 9.832, 2.561], [8.742, 2.453, 7.067], [2.418, 1.057, 7.981], [1.633, 5.197, 1.065], [10.154, 0.017, 6.706], [1.058, 8.781, 5.12], [9.022, 8.295, 9.312], [6.129, 2.267, 3.348], [6.68, 7.701, 7.623], [7.648, 4.77, 7.955], [9.322, 9.185, 3.614], [8.864, 3.382, 9.995], [3.374, 3.484, 6.539], [5.951, 6.362, 2.03], [0.676, 7.818, 2.432], [10.16, 5.09, 6.189], [4.893, 10.087, 8.878], [8.667, 3.63, 4.676], [7.507, 6.022, 10.097], [6.149, 3.252, 5.896], [5.335, 1.456, 0.592], [4.07, 0.898, 2.556], [2.359, 6.677, 5.783], [0.655, 7.597, 7.589], [1.228, 3.3, 9.399]], "O": [[10.375, 1.219, 8.804], [7.777, 1.598, 1.533], [4.013, 9.307, 0.77], [6.725, 8.429, 4.746], [4.335, 7.343, 9.394], [9.278, 6.336, 3.842], [5.992, 4.103, 0.279], [8.033, 4.279, 1.872], [1.824, 2.738, 2.464]], "Si": [[1.769, 6.914, 1.476], [9.794, 3.37, 6.019], [4.957, 8.741, 9.934], [0.113, 7.419, 9.23], [0.612, 9.253, 3.535], [9.425, 7.645, 2.873], [6.875, 5.207, 1.107], [3.117, 0.247, 3.805], [1.292, 1.416, 1.726], [7.272, 3.217, 7.52], [2.901, 5.873, 4.451], [3.664, 4.457, 7.906], [7.949, 7.671, 0.052], [3.695, 10.321, 7.629], [1.282, 4.969, 9.759], [4.439, 2.496, 3.12], [6.324, 1.045, 2.02], [7.279, 2.502, 4.623], [8.031, 8.703, 7.913], [5.691, 5.073, 5.798], [2.233, 3.149, 5.29], [2.321, 4.273, 2.418], [8.685, 2.869, 1.223], [2.538, 2.183, 9.35], [8.653, 4.919, 9.291], [10.357, 8.759, 6.371], [2.657, 8.463, 5.675], [4.557, 2.321, 6.037], [6.595, 8.253, 1.918], [1.102, 6.081, 6.838], [5.418, 2.791, 9.926], [7.242, 7.539, 5.964], [10.252, 2.421, 9.844], [8.593, 0.776, 6.604], [6.056, 0.635, 8.055], [8.772, 5.341, 4.99], [4.633, 5.635, 2.803], [3.91, 0.531, 0.918], [0.821, 1.168, 7.365]]}}, "run_times": ["melt and quench on the learned potential PET-MAD-S 1.6 (with VASP's single points, to correct its pressure), 6 runs (98 to 100 atoms): 5,587 to 10,502 s each on 4 vCPUs (AMD EPYC).", "r²SCAN+rVV10 relaxation in VASP, 6 runs (98 to 100 atoms): 209 to 350 s each on 16 vCPUs (AMD EPYC, Intel Xeon).", "r²SCAN response to a field in VASP, 4 runs (98 to 100 atoms): 645 to 2,766 s each on 16 vCPUs (AMD EPYC).", "r²SCAN+rVV10 force constants in VASP, 4 runs (98 to 100 atoms): 328 to 964 s each on 16 vCPUs (AMD EPYC, Intel Xeon).", "r²SCAN+rVV10 elastic constants in VASP, 6 runs (98 to 100 atoms): 471 to 911 s each on 16 vCPUs (AMD EPYC, Intel Xeon).", "HSE06 levels in VASP, 4 runs (98 to 100 atoms): 92 to 272 s each on 16 vCPUs (AMD EPYC, Intel Xeon).", "r²SCAN optical spectrum in VASP, 4 runs (98 to 100 atoms): 305 to 511 s each on 16 vCPUs (AMD EPYC, Intel Xeon)."]}